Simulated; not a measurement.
{"formula": "C12H16N6NiO2S2", "space_group": "P-1", "property": "Bader charges", "method": {"name": "r²SCAN+rVV10, with Bader's analysis of the density", "program": "our DFT code", "known_error": "In our tests on over 100 crystals, our DFT code's and VASP's mean charges of an element differed by 0.01 e in the median, and by about 0.3 e at most, in perchlorates, where our DFT code's match a calculation with all the electrons."}, "notes": ["Sites are numbered by element in the order of the structure's list, and are given only where an element's atoms differ by 0.05 e or more.", "A Bader charge is not an oxidation state: in a salt it's usually smaller, and in an alloy it also counts how the atoms share the space.", "Our own script averages the atoms' charges, and gives any maximum of the density on a bond between two like atoms of a non-metal or metalloid to those atoms.", "The remaining notes are on the crystal's structure and ground state.", "Without a U, the gap in r²SCAN+rVV10 of a compound with moments on an open d shell can be several times too narrow.", "r²SCAN+rVV10 can choose the wrong magnetic order, or give one to a crystal that really has none."], "caution": "The crystal's structure or ground state is in some doubt; see the notes after the results.", "values": {"mean_charges_e": {"Ni": 1.36, "C": 0.45, "O": -1.23, "N": -1.34, "H": 0.21, "S": 0.13}, "charges_of_unlike_sites_e": {"C1": 0.55, "C2": -0.03, "C3": 0.57, "C4": 0.53, "C5": 0.56, "C6": 0.54, "N1": -1.3, "N2": -1.42, "N3": -1.3, "H1": 0.09, "H2": 0.06, "H3": 0.59, "H4": 0.05, "H5": 0.62, "H6": 0.13, "H7": 0.05, "H8": 0.12}, "mean_basin_volumes_Å3": {"Ni": 8.7, "C": 9.6, "O": 16.8, "N": 15.2, "H": 5.2, "S": 30.5}}, "structure": {"cell": {"a": 6.853, "b": 7.797, "c": 9.025, "alpha": 63.7, "beta": 68.02, "gamma": 81.92}, "sites": [["Ni", "1a", 0, 0, 0], ["C", "2i", 0.1313, 0.5974, 0.1777], ["C", "2i", 0.2099, 0.2632, 0.3682], ["C", "2i", 0.2111, 0.4173, 0.1947], ["C", "2i", 0.2203, 0.6994, 0.8805], ["C", "2i", 0.2926, 0.5187, 0.8976], ["C", "2i", 0.4277, 0.1962, 0.6965], ["O", "2i", 0.1279, 0.0209, 0.1677], ["N", "2i", 0.1354, 0.7365, 0.0224], ["N", "2i", 0.2567, 0.1368, 0.7926], ["N", "2i", 0.2874, 0.3788, 0.053], ["H", "2i", 0.0603, 0.6288, 0.2919], ["H", "2i", 0.0745, 0.1649, 0.4281], ["H", "2i", 0.1947, 0.9169, 0.242], ["H", "2i", 0.2021, 0.3222, 0.4593], ["H", "2i", 0.2205, 0.1353, 0.1122], ["H", "2i", 0.2255, 0.814, 0.7543], ["H", "2i", 0.3508, 0.1786, 0.351], ["H", "2i", 0.355, 0.4866, 0.7833], ["S", "2i", 0.3364, 0.719, 0.4386]], "relaxed_in": "r²SCAN+rVV10", "starting_structure": "a measured one from the Crystallography Open Database"}, "ground_state": {"method": "r²SCAN+rVV10", "program": "our DFT code", "energy_above_hull_meV_per_atom": 201, "magnetic_order": "ferromagnetic", "kind_of_order_is_decided_in_this_method": false}, "notes_on_the_results": {"notes": ["The remaining notes are on the crystal's structure and ground state.", "Its volume ends 7% smaller than in the measured structure from which it began. The calculation leaves out thermal and zero-point expansion.", "The magnetic order is undecided, since the lowest states are too close to rank with confidence."]}, "run_times": {"this_property": ["Our DFT code, r²SCAN+rVV10 single point with Bader charges (39 atoms, 112 k-points, spin-polarised): 1.7 min on 16 vCPUs (Intel Xeon)."]}}